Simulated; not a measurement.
{"formula": "Zr3Ir2PdZnGa2", "space_group": "Amm2", "property": "orbital make-up of the electronic states", "method": {"name": "r²SCAN, with Löwdin's projections of the states", "program": "our DFT code", "known_error": "In our tests on 61 crystals, our DFT code and VASP agreed within 0.05 eV on a centre and 1 point on a share nine times in ten, but another choice of orbitals often changes a share by 10 to 60% of itself, and typically moves a centre by 0.1 eV, or by 0.3 for an early metal's d and 0.7 for a metal's p."}, "notes": ["Our DFT code projects the states on free atoms' orbitals, made orthogonal by Löwdin's method, and our own script averages over energy, so counts and shares are approximate.", "A shell's centre is the mean energy of the middle 80% of its filled states, over all its element's atoms, and its marks are the means around their 10% and 90% points. Its count includes its share of the bonds, so a formally empty shell has one too.", "In our tests against measurement (in arXiv:1505.05245 and arXiv:2007.11150), r²SCAN put the d states of Zn and Cd 1.6 to 3.2 eV too high.", "Energies are from the Fermi level, and states are counted down to −12 eV, or −17 for Zr 4d, Zn 3d, Ga 4s and Ga 4p. A shell may have gaps between its marks, so its centre is a mean and needn't be a level. Weight in a distant band can pull a mark far out, and the centre too.", "Densities of states are of both spins, and are converged to about 5%, except beside narrow peaks and in dips. Those at the Fermi level are averaged over about 0.1 eV, so beside a steep edge they take in its tail.", "The rest of the states lies in shells that aren't named, such as most elements' outer s, or in no orbital, as between the atoms. Most metals' empty p shells aren't projected on, so their neighbours' counts and shares take in part of that weight.", "These states are calculated without spin–orbit coupling, which would split Ir 5d."], "values": {"filled_shells": {"Zr 4d": {"electrons_per_atom": 3.0, "centre_eV": -2.64, "lower_mark_eV": -5.6, "upper_mark_eV": -0.4}, "Ir 5d": {"electrons_per_atom": 8.0, "centre_eV": -3.17, "lower_mark_eV": -4.6, "upper_mark_eV": -1.6}, "Pd 4d": {"electrons_per_atom": 9.3, "centre_eV": -3.71, "lower_mark_eV": -5.2, "upper_mark_eV": -2.4}, "Zn 3d": {"electrons_per_atom": 9.9, "centre_eV": -7.16, "lower_mark_eV": -7.3, "upper_mark_eV": -6.7}, "Ga 4s": {"electrons_per_atom": 1.2, "centre_eV": -6.96, "lower_mark_eV": -8.8, "upper_mark_eV": -2.2}, "Ga 4p": {"electrons_per_atom": 2.4, "centre_eV": -3.06, "lower_mark_eV": -6.1, "upper_mark_eV": -0.5}}, "states_at_the_fermi_level_per_eV_per_atom": 0.44, "mean_states_per_eV_per_atom_in_ranges_from_the_fermi_level": {"−1.5 to 0 eV": 0.59, "−0.3 to 0 eV": 0.54, "0 to 0.3 eV": 0.49, "0 to 1.5 eV": 0.45}, "shares_at_the_fermi_level_percent": {"Zr 4d": 40, "Ga 4p": 19, "Ir 5d": 19, "Pd 4d": 4, "Ga 4s": 1, "the rest": 16}, "states_at_the_fermi_level_per_eV_per_atom_of_its_element": {"Zr 4d": 0.53, "Ir 5d": 0.37, "Pd 4d": 0.16, "Zn 3d": 0.008, "Ga 4s": 0.026, "Ga 4p": 0.38}}, "structure": {"cell": {"a": 3.369, "b": 12.574, "c": 7.282}, "sites": [["Zr", "2a", 0, 0, 0], ["Zr", "4d", 0, 0.1993, 0.3915], ["Ir", "4e", 0.5, 0.1682, 0.0927], ["Pd", "2a", 0, 0, 0.5979], ["Zn", "2b", 0.5, 0, 0.3237], ["Ga", "4e", 0.5, 0.1343, 0.7286]], "relaxed_in": "r²SCAN", "starting_structure": "a calculated one from the Open Quantum Materials Database"}, "ground_state": {"method": "r²SCAN", "program": "our DFT code", "energy_above_hull_meV_per_atom": 0, "magnetic_order": "none"}, "notes_on_the_results": {"notes": ["Within 1.5 eV of the Fermi level the density of states, per eV and atom and averaged over about 0.1 eV, is highest (1.00) at +1.45 eV. Within 1.5 eV of the Fermi level it is lowest (0.23) at +0.60 eV."]}, "run_times": {"this_property": ["Our DFT code, r²SCAN single point with density of states (9 atoms, 396 k-points, 2,299-point k-mesh for the density of states): 62 s on 16 vCPUs (AMD EPYC)."]}}